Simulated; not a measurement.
{"formula": "Cs3Cu2O4", "space_group": "Cmcm", "property": "magnetic ground state among collinear orders", "method": {"name": "r²SCAN", "program": "dft", "known_error": "On insulators without a U in our tests, it told rightly whether a magnet has a net moment or is an antiferromagnet in 124 of 135, missed measured ordered moments by 0.4 μB on average, and gave an order to 9 of 22 that really have none. Its competing phases and elements may have used any of our builds. Put on one zero, their energies agreed within 0.13 meV per atom in nine of ten, but about one magnetic run in fifty ended in another state."}, "notes": ["The moments are spins alone, and a site's is that within a sphere whose radius is about 0.4 of its atom's shortest bond.", "A label such as Cu2 counts that element's sites, in the structure's order.", "r²SCAN binds monovalent Cu in oxides too weakly against divalent Cu and the metal, by about 0.1 eV for each Cu atom in our test against measurement. So it makes Cu₂O unstable against CuO and Cu, though the real one is stable."], "caution": "Some of these results are doubtful; see the notes after them.", "structure": {"cell": {"a": 6.448, "b": 10.194, "c": 11.111}, "sites": [["Cs", "4c", 0, 0.3047, 0.25], ["Cs", "8f", 0, 0.3414, 0.577], ["Cu", "4a", 0, 0, 0], ["Cu", "4c", 0, 0.9519, 0.25], ["O", "16h", 0.1924, 0.0481, 0.6149]], "relaxed_in": "r²SCAN", "starting_structure": "a guess, made by putting other elements into another crystal's structure, and relaxing or resizing it with learned potentials"}, "values": {"magnetic_order": "antiferromagnetic", "kind_of_order_is_decided_in_this_method": true, "net_moment_μB_per_formula_unit": 0.0, "site_moments_μB": {"Cu2": [0.57, -0.57], "O": [0.11, -0.11]}, "list_of_orders": [{"order": "spins opposed in all of the Cu2–Cu2 pairs at 5.64 Å and all at 6.03 Å", "energy_meV_per_magnetic_atom": -1.0}, {"order": "the ground state's order (spins opposed in all of the Cu2–Cu2 pairs at 5.64 Å and none at 6.03 Å)", "energy_meV_per_magnetic_atom": -1.0}, {"order": "spins opposed in all of the Cu2–Cu2 pairs at 5.64 Å and half at 6.03 Å", "energy_meV_per_magnetic_atom": -0.8}, {"order": "spins opposed in half of the Cu2–Cu2 pairs at 5.64 Å and none at 6.03 Å", "energy_meV_per_magnetic_atom": -0.6}, {"order": "parallel spins", "energy_meV_per_magnetic_atom": 0}]}, "ground_state": {"method": "r²SCAN", "program": "dft", "energy_above_hull_meV_per_atom": 9}, "notes_on_the_results": {"notes": ["By their coarse meshes of k-points, the list's energies can be several meV off.", "Learned potentials relaxed some other structures of this formula and put them higher, and DFT didn't calculate them, so one may still be lower.", "Spins are opposed in all of the Cu2–Cu2 pairs at 5.64 Å and in none at 6.03 Å. The spins form alternating (001) layers, 5.6 Å apart.", "This is the lowest state found from ten collinear starts. The list's distances and energies, per magnetic atom, are from rougher runs with fewer k-points, on the structure relaxed from parallel spins. With the two compared states relaxed and with the full k-points, this state lies 1.6 meV per magnetic atom below parallel spins. The list leaves out further states, from −0.6 up. The atoms that count as magnetic here are half of the Cu.", "Without a U, the gap in r²SCAN of a compound with moments on an open d shell can be several times too narrow."]}}